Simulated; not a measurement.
{"formula": "Sr2ScGaS5", "space_group": "Cmc2_1", "property": "band gap under pressure", "method": {"name": "r²SCAN, from cells of slightly less and more volume with the shape and atoms relaxed, at 0 K", "program": "dft", "known_error": "In our tests of r²SCAN on nine mostly stiff crystals without moments, the gap's dE/d ln V was on average 1.0 eV from the measured one and its dE/dP 7 meV per GPa, though a soft crystal's error per GPa can be many times that."}, "notes": ["The remaining notes are on the crystal's structure and ground state.", "The gap in r²SCAN is typically 20 to 30% too narrow, by our tests."], "values": {"gap_slope_with_pressure_meV_per_GPa": -48.2, "gap_slope_with_log_volume_eV": 2.46, "least_direct_gap_slope_with_log_volume_eV": 2.08, "hydrostatic_bulk_modulus_GPa": 51.0}, "structure": {"cell": {"a": 3.861, "b": 17.436, "c": 12.265}, "sites": [["Sr", "4a", 0, 0.1177, 0], ["Sr", "4a", 0, 0.1299, 0.3634], ["Sc", "4a", 0, 0.2101, 0.6566], ["Ga", "4a", 0, 0.4404, 0.2476], ["S", "4a", 0, 0.0502, 0.6421], ["S", "4a", 0, 0.2919, 0.0191], ["S", "4a", 0, 0.3131, 0.3046], ["S", "4a", 0, 0.3509, 0.678], ["S", "4a", 0, 0.4989, 0.9062]], "relaxed_in": "r²SCAN", "starting_structure": "a calculated one from the Alexandria database"}, "ground_state": {"method": "r²SCAN", "program": "dft", "energy_above_hull_meV_per_atom": 13, "band_gap_eV": 2.28, "magnetic_order": "none"}, "notes_on_the_results": {"notes": ["With 2% less and more volume (steps of 0.02 in ln V), and the shape and atoms relaxed, the pressure changes by +1.07 and −0.97 GPa, which is a bulk modulus of 51.0 GPa. Each 1% of volume changes a by 0.23%, b by 0.40% and c by 0.37%.", "The r²SCAN gap changes by −50 meV when squeezed and by +48 meV when stretched, so dE/d ln V is 2.46 eV and dE/dP is −48.2 meV per GPa.", "The least direct gap changes by −42 meV when squeezed and by +41 meV when stretched, so its dE/d ln V is 2.08 eV and its dE/dP is −40.7 meV per GPa."]}, "run_times": {"this_property": ["r²SCAN relaxation in a fixed cell, 8 runs (18 atoms, 120 k-points): from 29 s (3 steps) to 56 s (6 steps) on 16 vCPUs (AMD EPYC), summing to 5.3 min.", "r²SCAN single point with band energies, 3 runs (18 atoms, 24 k-points, bands at 54 k-points): 21 to 22 s each on 16 vCPUs (AMD EPYC), summing to 65 s.", "Together these used 1.7 vCPU-hours."]}}